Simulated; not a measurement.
{"formula": "C4H7CuNO5", "space_group": "P2_1/c", "property": "magnetic ground state among collinear orders", "method": {"name": "r²SCAN+rVV10", "program": "dft", "known_error": "On insulators without a U in our tests, it told rightly whether a magnet has a net moment or is an antiferromagnet in 124 of 135, missed measured ordered moments by 0.4 μB on average, and gave an order to 9 of 22 that really have none. Its competing phases and elements may have used any of our builds. Put on one zero, their energies agreed within 0.13 meV per atom in nine of ten, but about one magnetic run in fifty ended in another state."}, "notes": ["The moments are spins alone, and a site's is that within a sphere whose radius is about 0.4 of its atom's shortest bond.", "A label such as O2 counts that element's sites, in the structure's order.", "r²SCAN binds monovalent Cu in oxides too weakly against divalent Cu and the metal, by about 0.1 eV for each Cu atom in our test against measurement. So it makes Cu₂O unstable against CuO and Cu, though the real one is stable.", "Without a U, the gap in r²SCAN+rVV10 of a compound with moments on an open d shell can be several times too narrow."], "caution": "Some of these results are doubtful; see the notes after them.", "structure": {"cell": {"a": 5.664, "b": 9.86, "c": 11.758, "beta": 99.49}, "sites": [["N", "4e", 0.0455, 0.1514, 0.2478], ["H", "4e", 0.0134, 0.5111, 0.3882], ["H", "4e", -0.0671, 0.2095, 0.287], ["H", "4e", -0.0266, 0.5441, 0.8086], ["H", "4e", 0.267, 0.6078, 0.3745], ["H", "4e", 0.1465, 0.0624, 0.4106], ["H", "4e", 0.3498, 0.2342, 0.9533], ["H", "4e", 0.4047, 0.6864, 0.5826], ["Cu", "4e", 0.3384, 0.2399, 0.7303], ["C", "4e", -0.0008, 0.2039, 0.0402], ["C", "4e", 0.0735, 0.6129, 0.3688], ["C", "4e", 0.116, 0.0317, 0.3199], ["C", "4e", 0.3486, 0.5272, 0.7919], ["O", "4e", 0.1167, 0.7036, 0.5593], ["O", "4e", 0.1926, 0.2276, 0.5678], ["O", "4e", 0.374, 0.6548, 0.806], ["O", "4e", 0.4183, 0.1851, 0.894], ["O", "4e", 0.4973, 0.0504, 0.2594]], "relaxed_in": "r²SCAN+rVV10", "starting_structure": "a measured one from the Crystallography Open Database"}, "values": {"magnetic_order": "ferromagnetic", "kind_of_order_is_decided_in_this_method": false, "net_moment_μB_per_formula_unit": 1.0, "magnetisation_T": 0.072, "site_moments_μB": {"N": 0.04, "Cu": 0.68, "O2": 0.05, "O3": 0.05}, "list_of_orders": [{"order": "spins opposed in all of the Cu–Cu pairs at 5.25 Å and none at 5.88 Å", "energy_meV_per_magnetic_atom": -0.8}, {"order": "spins opposed in all of the Cu–Cu pairs at 5.25 Å and half at 5.88 Å", "energy_meV_per_magnetic_atom": -0.5}, {"order": "spins opposed in half of the Cu–Cu pairs at 5.25 Å and none at 5.88 Å", "energy_meV_per_magnetic_atom": -0.4}, {"order": "spins opposed in none of the Cu–Cu pairs at 5.25 Å and all at 5.88 Å", "energy_meV_per_magnetic_atom": -0.4}, {"order": "parallel spins", "energy_meV_per_magnetic_atom": 0}]}, "ground_state": {"method": "r²SCAN+rVV10", "program": "dft", "energy_above_hull_meV_per_atom": 144}, "notes_on_the_results": {"notes": ["By their coarse meshes of k-points, the list's energies can be several meV off.", "The lowest orders that were compared lie within 1 meV per magnetic atom of each other, so in this method the crystal would order only below about 10 K, if at all, unless other pairs of spins couple more strongly.", "The crystal's relaxation moved far from the starting structure.", "Its volume ends 7% smaller and its cell's a ends 14% shorter than in the measured structure from which it began. The calculation leaves out thermal and zero-point expansion.", "The magnetic order is undecided, since the lowest states are too close to rank with confidence. One of them has opposed spins and no net moment, and the values are for another.", "No state is clearly lower than this one, of those found from 24 collinear starts. The list's distances and energies, per Cu, are from rougher runs with fewer k-points, on the structure relaxed from parallel spins. With the full k-points, and relaxed only where that promised a gain, the best other state lies 0.8 meV per Cu lower. That is so slight that parallel spins are shown by convention. The gap depends on the order: in r²SCAN+rVV10 and on the same k-points, another state, with opposed spins and no net moment, has a gap that is 0.15 eV wider. The list leaves out further states, from −0.4 up."]}}